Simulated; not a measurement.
{"formula": "Mg3WO6", "space_group": "P2_1/c", "property": "elastic stiffness", "method": {"name": "r²SCAN, from the stresses under strains of about 1% with the atoms relaxed, at 0 K", "program": "dft", "known_error": "In our tests of r²SCAN on semiconductors and insulators without moments, the bulk modulus was typically 6% from the measured one (167 crystals), and the shear modulus 4%, mostly too high (57)."}, "notes": ["The constants are the independent ones, in Voigt's notation, with x along a and y in the plane of a and b.", "The first three moduli are a polycrystal's, as Hill's means of Reuss's and Voigt's bounds, and they give the sound speeds and the Debye temperature. The hydrostatic bulk modulus is a single crystal's, in the limit of zero pressure. The minimum conductivity is Cahill's estimate of what vibrations alone would carry in the same solid fully disordered, at high temperature, and isn't the crystal's.", "An elastically stable crystal can still have unstable vibrations.", "The values leave out spin–orbit coupling.", "The remaining notes are on the crystal's structure and ground state.", "In a wide-gap oxide of Ti, V, Nb, Ta, Mo or W, the gap in r²SCAN is typically 0 to 15% below the measured edge of absorption, by our tests."], "caution": "The crystal's structure or ground state is in some doubt; see the notes after the results.", "values": {"bulk_modulus_GPa": 155, "shear_modulus_GPa": 89.2, "young_modulus_GPa": 225, "poisson_ratio": 0.26, "elastically_stable": true, "elastic_constants_GPa": {"C11": 259, "C12": 99.5, "C13": 87.8, "C22": 348, "C23": 103, "C33": 233, "C44": 87.1, "C55": 97.7, "C66": 82.3, "C15": -0.4, "C25": -3.1, "C35": 4.0, "C46": -1.7}, "density_g_per_cm3": 5.74, "hydrostatic_bulk_modulus_GPa": 153, "bulk_modulus_bounds_GPa": [153, 158], "shear_modulus_bounds_GPa": [88.4, 90.1], "universal_anisotropy_index": 0.13, "bulk_over_shear_modulus": 1.74, "young_moduli_along_x_y_z_GPa": [214, 286, 188], "linear_compressibilities_along_x_y_z_per_TPa": [2.4, 1.36, 2.78], "longitudinal_sound_speed_km_per_s": 6.91, "transverse_sound_speed_km_per_s": 3.94, "mean_sound_speed_km_per_s": 4.38, "debye_temperature_K": 601, "minimum_lattice_thermal_conductivity_W_per_m_K": 1.8}, "structure": {"cell": {"a": 5.095, "b": 5.3, "c": 9.093, "beta": 123.81}, "sites": [["Mg", "2a", 0, 0, 0], ["Mg", "4e", 0.2287, 0.0527, 0.7363], ["W", "2d", 0.5, 0, 0.5], ["O", "4e", 0.1316, 0.1764, 0.4456], ["O", "4e", 0.2507, 0.6978, 0.4172], ["O", "4e", 0.3925, 0.074, 0.2636]], "relaxed_in": "r²SCAN", "starting_structure": "a calculated one from the Materials Project"}, "ground_state": {"method": "r²SCAN", "program": "dft", "energy_above_hull_meV_per_atom": 62, "magnetic_order": "none"}, "notes_on_the_results": {"notes": ["The remaining notes are on the crystal's structure and ground state.", "Another structure of this formula, one from Alexandria in space group R-3, lies 29 meV per atom below the crystal."]}, "run_times": {"this_property": ["r²SCAN relaxation in a fixed cell for the elastic constants, 9 runs (20 atoms, 96 k-points): from 11 s to 19 s (both of those: 5 steps) on 16 vCPUs, summing to 2.2 min."]}}